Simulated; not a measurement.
{"formula": "Rb2SrPu2O7", "space_group": "Aem2", "property": "orbital make-up of the electronic states", "method": {"name": "r²SCAN+U (U = 1 eV on Pu), with Löwdin's projections of the states", "program": "dft", "known_error": "We haven't tested it with a U on an f shell, and without a U another choice of orbitals often changes a share by 10 to 60% of itself, and typically moves a centre by 0.1 eV, or by 0.3 for an early metal's d and 0.7 for a metal's p."}, "notes": ["The DFT code projects the states on free atoms' orbitals, made orthogonal by Löwdin's method, and our own script averages over energy, so counts and shares are approximate.", "A shell's centre is the mean energy of the middle 80% of its filled states, over all its element's atoms, and its marks are the means around their 10% and 90% points. Its count includes its share of the bonds, so a formally empty shell has one too.", "What a shell has below the lowest energy that is counted, as in the 2s bands of N, O and F, is left out, so its count can be short.", "Energies are from the valence-band top, and states are counted down to −12 eV, or −17 for Rb 4p. A shell may have gaps between its marks, so its centre is a mean and needn't be a level. Weight in a distant band can pull a mark far out, and the centre too.", "The U lowers the filled states of the shell that it acts on and raises the empty ones, so these figures depend on its size.", "In reality the 5f states of Pu are much changed by spin–orbit coupling and by correlation, which are left out, so their figures are only a rough guide.", "The shares of the highest filled and the lowest empty state are means over any states that are degenerate with them. Those within 0.3 eV can differ, since a flatter band nearby can outweigh that state.", "The rest of the states lies in shells that aren't named, such as most elements' outer s, or in no orbital, as between the atoms. Most metals' empty p shells aren't projected on, so their neighbours' counts and shares take in part of that weight.", "The empty d shell of Sr is projected on for the shares, and not for the counts.", "The d shells of Sr and Pu are wide enough to take in part of the neighbours' states, so their weight in the filled states can be too high.", "These states are calculated without spin–orbit coupling, which would split Rb 4p.", "The remaining notes are on the crystal's structure and ground state.", "With spin–orbit coupling a gap in r²SCAN+U is usually too narrow, so it needn't be nearer the real one than the gap without.", "r²SCAN+U can choose the wrong magnetic order, or give one to a crystal that really has none."], "caution": "The crystal's structure or ground state is in some doubt; see the notes after the results.", "structure": {"cell": {"a": 6.029, "b": 22.735, "c": 6.068}, "sites": [["Rb", "8d", 0.2485, 0.0564, 0], ["Sr", "4c", 0.2549, 0.25, 0.0358], ["Pu", "8d", 0.2471, 0.1567, 0.5051], ["O", "4c", 0.1869, 0.25, 0.488], ["O", "8d", 0.0463, 0.1561, 0.2067], ["O", "8d", 0.2741, 0.0702, 0.5089], ["O", "8d", 0.4684, 0.1752, 0.7868]], "relaxed_in": "r²SCAN+U (U = 1 eV on Pu)", "starting_structure": "a calculated one from the Alexandria database"}, "values": {"filled_shells": {"Rb 4p": {"electrons_per_atom": 5.9, "centre_eV": -9.88, "lower_mark_eV": -10.1, "upper_mark_eV": -9.7}, "Pu 6d": {"electrons_per_atom": 1.6, "centre_eV": -3.23, "lower_mark_eV": -4.5, "upper_mark_eV": -1.9}, "Pu 5f": {"electrons_per_atom": 4.7, "centre_eV": -1.7, "lower_mark_eV": -3.1, "upper_mark_eV": -0.2}, "O 2p": {"electrons_per_atom": 4.8, "centre_eV": -2.26, "lower_mark_eV": -3.8, "upper_mark_eV": -0.8}}, "shares_within_0.3_eV_of_the_valence_band_top_percent": {"Pu 5f": 49, "O 2p": 45, "Pu 6d": 1, "Sr 4d": 1, "the rest": 3}, "shares_within_0.3_eV_of_the_conduction_band_bottom_percent": {"Pu 5f": 89, "O 2p": 8, "Pu 6d": 1, "the rest": 3}, "shares_of_the_highest_filled_state_percent": {"Pu 5f": 48, "O 2p": 47, "Sr 4d": 1, "Pu 6d": 1, "the rest": 3}, "shares_of_the_lowest_empty_state_percent": {"Pu 5f": 85, "O 2p": 11, "the rest": 4}}, "ground_state": {"method": "r²SCAN+U", "program": "dft", "energy_above_hull_meV_per_atom": 19, "magnetic_order": "antiferromagnetic"}, "notes_on_the_results": {"notes": ["The highest energy at which Rb 4p holds most of the states is −9.69 eV, and the next band begins 5.40 eV above that.", "The remaining notes are on the crystal's structure and ground state.", "The crystal's relaxation began in space group I4/mmm with 12 atoms in the primitive cell, and didn't keep that symmetry.", "The ground state's moments on plutonium are the spins alone, without the orbital moments that spin–orbit coupling brings. The real moments on plutonium, and their order, may be quite different, or they may vanish.", "The electrons with a U may settle in several states, and this is the lowest that a search found in this cell. An order of f orbitals can distort a crystal far more here than it really does."]}, "run_times": {"this_property": ["r²SCAN+U single point with density of states, 2 runs (48 atoms, 5×5×5 k-mesh, 10×10×10 k-mesh for the density of states, spin-polarised): 40 to 69 min each on 16 vCPUs.", "Of these, the runs added for the analysis of the shells (methods run: r²SCAN+U) used 11 vCPU-hours.", "Of these, the runs added for the analysis of the band edges (methods run: r²SCAN+U) used 18 vCPU-hours.", "A calculation may also rest on runs that weren't added for it."]}}